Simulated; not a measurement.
{"formula": "CrB", "space_group": "Cmcm", "property": "relaxed structure and ground state", "method": {"name": "r²SCANh", "program": "dft", "in_general": "The crystal is relaxed with density functional theory in a plane-wave PAW code, using r²SCANh, a hybrid of r²SCAN with a tenth of exact exchange, with spin. DFT starts from a learned potential's guess (PET-MAD or PET-OMat) where that lies near the starting structure, and from the starting structure too where the guess goes far. A few collinear magnetic orders are tried wherever a moment survives, and the relaxation keeps the starting symmetry unless such an order lowers it. All this is at 0 K, for perfectly ordered crystals, without zero-point energy, spin–orbit coupling, a Hubbard U or long-range dispersion forces. Here r²SCAN relaxes each crystal first and searches its magnetic orders. r²SCANh then relaxes it again on a coarser k-mesh, and its energy is corrected to the usual mesh by the change that r²SCAN shows between the two. That leaves an error of about 2 meV per atom in an insulator, and up to 20 in a metal. Where both functionals give a crystal no moments and a gap of over 0.15 eV, and r²SCAN shows that the coarser mesh displaces its structure, that is corrected in the same way.", "caveats": ["In a magnetic alloy or element, r²SCANh has several states of the d orbitals, and one of lower symmetry may lie below this one. In our tests in HSE06 one did in four of eight such metals, by 0.04 to 0.21 eV per atom."]}, "notes": ["In a magnetic alloy or element, r²SCANh has several states of the d orbitals, and one of lower symmetry may lie below this one. In our tests in HSE06 one did in four of eight such metals, by 0.04 to 0.21 eV per atom.", "r²SCANh began from r²SCAN's result, and ran on a coarser k-mesh. Its energy is corrected to the usual mesh by the change that r²SCAN shows between the two, which in a metal leaves it uncertain by 5 to 20 meV per atom."], "structure": {"cell": {"a": 2.897, "b": 7.839, "c": 2.925}, "sites": [["Cr", "4c", 0, 0.1453, 0.25], ["B", "4c", 0, 0.4352, 0.25]], "relaxed_in": "r²SCANh", "starting_structure": "a measured one from the Crystallography Open Database", "before_relaxation": {"space_group": "Cmcm", "cell": {"a": 2.969, "b": 7.858, "c": 2.932}, "sites": [["Cr", "4c", 0, 0.1445, 0.25], ["B", "4c", 0, 0.435, 0.25]]}}, "values": {"volume_Å3_per_atom": 8.3, "density_g_per_cm3": 6.28, "formation_energy_eV_per_atom": -0.227, "band_gap_eV": 0.0, "magnetic_order": "antiferromagnetic", "net_spin_moment_μB_per_formula_unit": 0.0, "largest_atomic_spin_moment_μB": 1.07}, "measured": ["Measured at an unlisted temperature: a = 2.969 Å, b = 7.858 Å and c = 2.932 Å (Wyckoff, Crystal Structures, volume 1, 1963; COD 9008948). The relaxed volume is 2.9% smaller. In the measured cell, the relaxed fractional coordinates put every atom within 0.01 Å of its measured place."], "notes_on_the_results": {"notes": ["Relaxed CrB: space group Cmcm, 4 atoms in the primitive cell, 8.30 Å³ per atom, 6.28 g/cm³", "Neighbours: Cr has 7 B (4 at 2.15, 2 at 2.19 and 1 at 2.27 Å) and 10 Cr at 2.63 to 2.93 Å. B has 2 B at 1.78 Å (110° apart) and 7 Cr (4 at 2.15, 2 at 2.19 and 1 at 2.27 Å).", "Formation energy: −0.227 eV per atom, from antiferromagnetic bcc Cr (space group Im-3m) and α-rhombohedral B (space group R-3m).", "Magnetism: antiferromagnetic, with no net moment. Spins are opposed in half of the Cr–Cr pairs at 2.63 Å and in half at 2.71 Å. The spins form (001) layers 1.5 Å apart, two up and two down. The moments within atomic spheres, whose radii are about 0.4 of each atom's shortest bond and so grow with it, are Cr ±1.05, B ±0.04 μB. This order is the lowest that a search in r²SCAN found from 15 collinear starts. In r²SCAN itself, the best order with opposed spins lies 7.7 meV per Cr below parallel spins.", "This order strains the crystal by up to 0.2%, which is averaged out in the structure above.", "r²SCAN had relaxed the crystal to 8.27 Å³ per atom.", "Band gap (r²SCANh): none, so it is a metal."]}, "run_times": {"this_calculation": ["r²SCAN single point, 20 runs: from 4 s (4 atoms, 972 k-points, light settings) to 11 s (4 atoms, 864 k-points, spin-polarised, light settings) on 4 vCPUs (AMD EPYC), summing to 2.7 min.", "r²SCAN single point, 6 runs (8 atoms, spin-polarised): from 6 s (486 k-points, light settings) to 24 s (3,456 k-points) on 16 vCPUs, summing to 75 s.", "r²SCAN relaxation (4 atoms, 1,200 k-points, 6 steps): 9 s on 4 vCPUs (AMD EPYC).", "r²SCAN relaxation, 6 runs: from 9 s (4 atoms, 6,912 k-points, 7 steps) to 35 s (8 atoms, 486 k-points, spin-polarised, 9 steps) on 16 vCPUs, summing to 1.9 min.", "r²SCANh single point, 5 runs: from 31 s (4 atoms, 768 k-points) to 13 min (8 atoms, 384 k-points, spin-polarised) on 16 vCPUs, summing to 24 min.", "r²SCANh relaxation (8 atoms, 384 k-points, spin-polarised, 5 steps): 16 min on 16 vCPUs (AMD EPYC).", "r²SCANh relaxation, with its SCF unconverged, 2 runs (4 atoms, 768 k-points, spin-polarised): 38 to 54 s each on 16 vCPUs.", "Together these used 12 vCPU-hours."]}}